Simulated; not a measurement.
{"formula": "ScZr3", "space_group": "Imm2", "property": "relaxed structure and formation energy", "method": {"name": "r²SCAN", "program": "dft", "known_error": "On alloys and other crystals with few anions or none in our tests, it missed measured formation enthalpies by 0.05 eV per atom and volumes by 1.5% on average. Its competing phases and elements may have used any of our builds. Put on one zero, their energies agreed within 0.13 meV per atom in nine of ten, but about one magnetic run in fifty ended in another state."}, "notes": ["A learned potential took the relaxation's first steps, and DFT finished it. No distortion of lower symmetry was looked for, except any that an order of spins or orbitals brings, so the crystal may be unstable against one.", "The hull is built from a list of measured and predicted phases of these elements, in the same method. Most of those were relaxed by a learned potential and then loosely by DFT, which in a few left the potential's cell as it was.", "In our tests the cohesive energies of 22 transition metals missed by 0.4 eV per atom on average, and a compound carries its elements' errors in proportion.", "The states at the Fermi level are averaged over about 0.1 eV.", "A label such as Zr1 counts that element's sites, in the structure's order.", "The formation energy is relative to hcp Sc (ferromagnetic in r²SCAN, unlike the real metal; the moments lower that metal by about 40 meV per Sc atom) and ω-Zr (lower in r²SCAN than its usual form)."], "structure": {"cell": {"a": 3.259, "b": 10.246, "c": 5.66}, "sites": [["Sc", "2a", 0, 0, 0], ["Zr", "2b", 0, 0.5, 0.0044], ["Zr", "4d", 0, 0.2507, 0.6714]], "relaxed_in": "r²SCAN", "before_relaxation": {"source": "a calculated one from the Alexandria database", "space_group": "Imm2", "cell": {"a": 3.24, "b": 10.275, "c": 5.637}, "sites": [["Sc", "2a", 0, 0, 0], ["Zr", "2b", 0, 0.5, 0.0031], ["Zr", "4d", 0, 0.2502, 0.6706]]}}, "values": {"formation_energy_eV_per_atom": 0.002, "energy_above_hull_meV_per_atom": 19, "cohesive_energy_eV_per_atom": 5.27, "band_gap_eV": 0.0, "states_at_fermi_level_per_eV_per_atom": 0.77, "unenhanced_sommerfeld_coefficient_mJ_per_K2_per_mol_of_atoms": 1.81, "density_g_per_cm3": 5.6, "volume_Å3_per_atom": 23.63, "magnetic_order": "none", "dimensions_of_bonding": 3, "is_polar": true, "nearest_neighbours_Å": {"Sc–Zr": 3.17, "Zr–Zr": 3.17}, "neighbours": {"Sc": "10 Zr at 3.17 to 3.29 Å and 2 Sc at 3.26 Å [anticuboctahedron]", "Zr1": "8 Zr (2 at 3.17, 4 at 3.19 and 2 at 3.26 Å) and 4 Sc (2 at 3.24 and 2 at 3.29 Å) [anticuboctahedron]", "Zr2": "3 Sc (1 at 3.17 and 2 at 3.18 Å) and 9 Zr at 3.17 to 3.27 Å [anticuboctahedron]"}, "lowest_mixture_of_other_formulas": [{"formula": "ScZr8", "space_group": "P6/mmm", "share_of_atoms": 0.844, "formation_energy_eV_per_atom": -0.02, "structure_is_by_analogy": true}, {"formula": "Sc", "share_of_atoms": 0.156}], "energy_above_that_mixture_meV_per_atom": 19}, "notes_on_the_results": {"notes": ["Another structure of this formula, one from the Materials Project in space group P6_3/mmc, lies 12 meV per atom below the crystal. That structure has a formation energy of −0.010 eV per atom and 23.6 Å³ per atom, and is listed with 8 atoms in its primitive cell. On its own mesh of k-points, that structure's gap is zero in r²SCAN.", "No lower state came from starting with parallel or opposed spins."]}, "run_times": {"relaxation_and_ground_state": ["The learned potential PET-MAD, first guess at the structure, which DFT may not use (4 atoms): 16 s on 4 vCPUs (AMD EPYC).", "r²SCAN single point, 14 runs: from 12 s (4 atoms, 432 k-points, light settings) to 43 s (8 atoms, 216 k-points, spin-polarised, light settings) on 4 vCPUs (Intel Xeon), summing to 5.5 min.", "r²SCAN single point, 3 runs (8 atoms, spin-polarised, light settings): from 11 s (200 k-points) to 36 s (216 k-points) on 16 vCPUs (Intel Xeon), summing to 62 s.", "r²SCAN relaxation (4 atoms, 432 k-points, 5 steps): 25 s on 4 vCPUs (Intel Xeon).", "r²SCAN relaxation (4 atoms, 2,304 k-points, 4 steps): 24 s on 16 vCPUs (Intel Xeon).", "r²SCAN single point with band energies (4 atoms, 480 k-points, bands at 372 k-points): 34 s on 4 vCPUs (Intel Xeon).", "Together these used 50 vCPU-minutes."]}}